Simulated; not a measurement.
{"formula": "CrIrF6", "space_group": "R-3", "property": "relaxed structure and formation energy", "method": {"name": "r²SCAN+U (U = 1 eV on Cr)", "program": "our DFT code", "known_error": "On oxides and halides with a U in our tests, it missed measured formation enthalpies by 0.03 eV per atom and volumes by 1% on average. Its competing phases and elements may have used one too. Put on one zero, their energies agreed within 0.13 meV per atom in nine of ten, but about one magnetic run in fifty ended in another state."}, "notes": ["A learned potential took the relaxation's first steps, and DFT finished it. No distortion of lower symmetry was looked for, except any that an order of spins or orbitals brings, so the crystal may be unstable against one.", "The values with spin–orbit coupling rest on a further run, with no atom moved and the spins started along c. All the others leave it out. In our tests on six compounds, our DFT code and VASP differed by 0.01 eV per atom on average in the coupling's effect on the formation energy.", "The hull is built from a list of measured and predicted phases of these elements, in the same method. Most of those were relaxed by a learned potential and then loosely by DFT, which in a few left the potential's cell as it was.", "The energies of the metals with a U, and of O₂, F₂ and Cl₂, each have a shift that is fitted to measured formation enthalpies.", "In our tests on fluorides of Cr and Co, the method favoured the metal's higher valence by about 0.2 eV per metal atom, which bears on the energy above the hull.", "The formation energy is relative to Cr's fitted energy, fcc Ir and F₂'s fitted energy.", "Our list of phases has no other structure of this formula, so none was compared.", "In our tests on five chlorides and bromides, the gap in r²SCAN with a U was up to 1.5 eV too narrow. We have tested no fluoride, whose gap may be several eV too narrow.", "With spin–orbit coupling a gap in r²SCAN+U is usually too narrow, so it needn't be nearer the real one than the gap without.", "r²SCAN+U can choose the wrong magnetic order, or give one to a crystal that really has none."], "structure": {"cell": {"a": 4.917, "c": 13.553}, "sites": [["Cr", "3a", 0, 0, 0], ["Ir", "3b", 0, 0, 0.5], ["F", "18f", -0.0194, 0.3232, 0.4148]], "relaxed_in": "r²SCAN+U (U = 1 eV on Cr)", "before_relaxation": {"source": "a calculated one from the Open Quantum Materials Database", "space_group": "R-3", "cell": {"a": 4.764, "c": 13.514}, "sites": [["Cr", "3a", 0, 0, 0], ["Ir", "3b", 0, 0, 0.5], ["F", "18f", 0.0004, 0.3439, 0.4148]]}}, "values": {"formation_energy_eV_per_atom": -2.288, "energy_above_hull_meV_per_atom": 10, "band_gap_eV": 1.95, "gap_is_direct": false, "least_direct_gap_eV": 2.02, "density_g_per_cm3": 6.29, "volume_Å3_per_atom": 11.82, "magnetic_order": "ferromagnetic", "kind_of_order_is_decided_in_this_method": true, "net_moment_μB_per_formula_unit": 3.0, "formation_energy_with_spin_orbit_eV_per_atom": -2.304, "band_gap_with_spin_orbit_eV": 1.7, "dimensions_of_bonding": 3, "is_polar": false, "nearest_neighbours_Å": {"Cr–F": 1.92, "Ir–F": 2.01}, "neighbours": {"Cr": "6 F at 1.92 Å [CrF₆ octahedron]", "Ir": "6 F at 2.01 Å [IrF₆ octahedron]", "F": "1 Cr at 1.92 Å and 1 Ir at 2.01 Å (Cr–F–Ir 135°)"}, "shortest_distances_of_other_pairs_Å": {"Cr–Ir": 3.63}, "lowest_mixture_of_other_formulas": [{"formula": "CrF3", "space_group": "R-3c", "share_of_atoms": 0.5, "formation_energy_eV_per_atom": -3.044, "structure_is_from": "the Materials Project"}, {"formula": "IrF3", "space_group": "R-3c", "share_of_atoms": 0.5, "formation_energy_eV_per_atom": -1.55, "structure_is_from": "the Materials Project"}], "energy_above_that_mixture_meV_per_atom": 10}, "notes_on_the_results": {"notes": ["Through its 6 F, Cr shares corners with 6 Ir. Through its 6 F, Ir shares corners with 6 Cr.", "Occupations of the d shells' natural orbitals, out of 1 for each spin, with U = 1 eV on Cr: Cr, majority 0.97 × 3, 0.25 × 2 and minority 0.19 × 2, 0.09, 0.08 × 2.", "The band gap is indirect, from Γ to the zone-boundary point k = (0, 0.5, 1). Both edges of the gap belong to the majority spin. The least direct gap within one spin lies at Γ. Here k is in the reciprocal axes of the conventional cell."]}, "run_times": {"relaxation_and_ground_state": ["The learned potential PET-OMat, first guess at the structure, which DFT may not use (8 atoms): 8 s on 4 vCPUs (AMD EPYC).", "Our DFT code, r²SCAN+U single point, 8 runs: from 7 s (8 atoms, 100 k-points, light settings) to 19 s (8 atoms, 432 k-points, spin-polarised) on 4 vCPUs (AMD EPYC), summing to 97 s.", "Our DFT code, r²SCAN+U single point, 4 runs (spin-polarised): from 5 s (16 atoms, 64 k-points, light settings) to 20 s (16 atoms, 256 k-points) on 16 vCPUs (AMD EPYC), summing to 51 s.", "Our DFT code, r²SCAN+U relaxation (8 atoms, 98 k-points, spin-polarised, 7 steps): 16 s on 4 vCPUs (AMD EPYC).", "Our DFT code, r²SCAN+U single point with band energies, 3 runs (8 atoms, 8×8×8 k-mesh, spin-polarised): from 7 s (bands at 19 k-points) to 11 s (bands at 139 k-points) on 16 vCPUs (AMD EPYC), summing to 28 s.", "Our DFT code, r²SCAN+U single point with band energies (8 atoms, 4×4×4 k-mesh, bands at 15 k-points, spin-polarised): 8 s on 4 vCPUs (AMD EPYC).", "Our DFT code, r²SCAN+U+SOC single point with band energies (8 atoms, 4×4×4 k-mesh, bands at 15 k-points): 27 s on 4 vCPUs (AMD EPYC).", "Our DFT code, r²SCAN+U+SOC single point with band energies (8 atoms, 4×4×4 k-mesh, with a search for the band edges over many further k-points): 49 s on 16 vCPUs (AMD EPYC).", "Together these used 45 vCPU-minutes."]}}